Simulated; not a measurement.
{"film": "amorphous Ga–Zn oxide (Ga:Zn = 5:1)", "defect": "one added H", "method": "Plane-wave PAW DFT in VASP 6.6.1, with the potentials In_d, Ga_d_GW, Zn, O and H, at 450 eV, in a periodic amorphous cell of about 72 metal atoms, made self-consistent at the one k-point (¼, ¼, ¼). Each run begins with a rough one in PBEsol, which in a charged cell gives a BRMIX warning, as it starts from neutral atoms. Every run is a single point at a structure that r²SCAN relaxed in our DFT code, in a cell that a learned potential had quenched. A defect's structure is a minimum from a search about one site. It needn't be the lowest there, nor its charge the stable one. The cell has one defect for about 100 O, and a uniform background cancels any charge. Its O are matched to the perfect film's by the least movement, which also names any vacant site, and a distance from the defect is from the nearest of that site and its H. r²SCAN and LAK are meta-GGAs, and HSE06 is a screened hybrid. A shift is a core electron's binding energy, as XPS sees it, less its element's mean in the perfect cell. An initial-state shift has no hole, and is that of the depth of r²SCAN's 1s level, for the metals too. A shift with the hole comes from the cost in total energy of taking an electron from one atom's O 1s, In 3d, Ga 2p or Zn 2p shell and out of the cell, while the valence electrons relax, without spin, and the atoms and the other core electrons are held. That cost less the 1s level's depth is set against its mean over eight O, or two atoms of that metal, drawn at random from the perfect cell, and the difference is added to the initial-state shift. A defect's cell is aligned with the perfect one on the levels of the half of the atoms that lie furthest from the defect. The atoms described are any hydroxyl's O, the nearest metal to any H on metal and, where electrons are trapped, the nearby metal or pair of metals whose spheres gain most s electrons in r²SCAN. Beside an H, those must also match the metals that hold the electrons in our DFT code. If that leaves no O or no metal, the most changed one is added, which is that within 4 Å whose 1s level the defect moves most, up or down. In, Ga and Zn count as bonded to O within 2.65, 2.35 and 2.5 Å, and to H within 2.45, 2.2 and 2.25, and H to O within 1.3.", "film's_making": "The film is modelled by 8 cubic, periodic and stoichiometric cells of 174 atoms, with no surface and no hydrogen of their own. A learned potential cooled each from a melt, at 10 K/ps from 1,900 to 700 K, at no pressure. r²SCAN relaxed the cells to zero pressure, though a cube keeps a shear stress of about 1 GPa, and aged them: it put a vacancy (neutral, and +2) or a proton at each O, or a hydride beside each metal atom, relaxed, undid that and relaxed again, and kept any form that was over 0.04 eV lower with no O–O or metal–metal bond. A wider search can still find lower ones. A sputtered or ALD film isn't made so, and its structure may differ.", "known_errors": "An initial-state shift can have the wrong sign beside a defect: in our first 450 or so defects, r²SCAN's hole added 0.4 to 1.0 eV at a hydroxyl, and took 0.3 to 1.0 eV from a metal with trapped electrons, 0.2 ± 0.1 from a hydride's metal and 0.1 ± 0.2 from an O beside a vacancy. Beside a charged defect that was alone, with no free carriers, the shifts would be roughly 0.2 eV higher for each positive charge and lower for each negative one, which can be 100% of them, and that isn't added. The few drawn atoms leave the zero of the shifts with a hole unsure by about 0.04 eV, or 8% of a shift of 0.5 eV. In five defects' cells, a cutoff of 600 eV or four k-points moved r²SCAN's shifts by at most 0.01 eV, or 2% of their mean size. Between gases, such shifts were within about 5% of those of PySCF with all electrons, though each metal had only two or three gases. No larger cell was tried, and no second code has repeated a film.", "lab_check": "Against hydroxyls' measured O 1s shifts in eight crystalline hydroxides and oxyhydroxides, r²SCAN's were 14% (0.16 eV) off on average, mostly too small, which passes our bar of 25%. LAK's and HSE06's were 12% off. In amorphous InGaZnO₄, ZnGa₂O₄ and ZnAl₂O₄, seven separations of O 1s from a metal's line, less the same in that metal's own oxide, were 92% (0.23 eV) off in r²SCAN, which misses that bar, though the sources themselves scatter by 0.1 to 0.3 eV. The shifts of metal–metal bonds in GaSe and InSe had the right sign and were 33% too small, but are too few for a test. No shift at a vacancy or a hydride was checked.", "series": "XPS shifts: added H atoms in amorphous Ga–Zn oxide (Ga:Zn = 5:1)", "cell": {"name": "cell 8, site 161", "atoms_with_no_defect": "Ga60 Zn12 O102", "side_Å": 12.8, "film's_density_g/cm³": 5.2}, "charge": "−1", "hydrogen_is": "a hydroxyl", "atoms_within_4_Å_of_the_defect_or_described_below,_by_their_numbers_in_this_cell,_xyz_in_Å": "H 174: 0.00 0.00 0.00; O 148: -0.97 0.08 0.22; O 152: 1.34 0.06 -0.89; Ga 9: -1.25 1.96 0.26; Ga 57: 0.40 -0.63 -2.30; Ga 30: -2.19 -1.30 -0.61; Zn 71: 1.06 -0.61 2.36; O 157: -0.77 -1.99 -1.64; O 170: -1.18 2.37 -1.47; Ga 58: 0.74 1.80 2.45; O 101: 0.02 3.00 1.07; Ga 13: 2.95 0.86 -1.09; O 108: 1.06 -2.57 1.85; O 73: -2.99 -0.12 -1.79; O 163: -0.57 0.56 -3.43; O 80: -3.17 -1.27 0.96; O 124: -2.92 1.97 1.05; Zn 65: -3.13 0.28 2.02; Ga 26: -2.30 1.41 -2.65; O 161: 3.06 -0.37 2.22; O 164: 1.67 -3.30 -1.17; O 89: 1.68 -1.44 -3.31; O 172: 2.99 2.63 -0.37", "about_this_form": ["Its H is bonded as at charge +1, and metals nearby trap the two further electrons. Except in Ga-rich films with no In, such forms nearly always lie over their site's form at +1 in HSE06, even with the Fermi level at the conduction edge."], "atoms": [{"line": "O 1s of atom 148", "is": "a hydroxyl's O", "neighbours_(and_how_many_O_each_metal_has)": "Ga at 1.90 Å (4 O), Ga at 2.01 Å (5 O); H at 1.001 Å", "from_the_defect_Å": 1.0, "in_the_perfect_film": "Ga at 1.88 Å (4 O), Ga at 1.98 Å (4 O), Zn at 2.00 Å (4 O)", "moved_from_there_Å": 0.49, "initial-state_shift_in_r²SCAN_eV": 0.3, "of_which_the_change_from_the_perfect_film_eV": 0.25, "shift_with_the_hole_eV": {"r²SCAN": 0.67, "LAK": 0.75, "HSE06": 0.68}}, {"line": "Ga 2p of atom 58", "is": "a metal with a share of the trapped electrons", "neighbours": "O at 1.92, 1.95 and 1.96 Å; nearest metal Zn at 2.43 Å", "from_the_defect_Å": 3.13, "in_the_perfect_film": "O at 1.86, 1.90, 1.91, 1.93 and 2.13 Å; nearest metal Ga at 2.76 Å", "moved_from_there_Å": 1.56, "s_electrons_gained_in_r²SCAN": 0.19, "initial-state_shift_in_r²SCAN_eV": -0.16, "of_which_the_change_from_the_perfect_film_eV": -0.49, "shift_with_the_hole_eV": {"r²SCAN": -0.57, "LAK": -0.55, "HSE06": -0.6}}, {"line": "Zn 2p of atom 71", "is": "a metal with a share of the trapped electrons", "neighbours": "O at 2.02, 2.02 and 2.03 Å; nearest metal Ga at 2.43 Å", "from_the_defect_Å": 2.66, "in_the_perfect_film": "O at 2.00, 2.00, 2.03 and 2.03 Å; nearest metal Ga at 3.12 Å", "moved_from_there_Å": 1.3, "s_electrons_gained_in_r²SCAN": 0.1, "initial-state_shift_in_r²SCAN_eV": 0.22, "of_which_the_change_from_the_perfect_film_eV": -0.05, "shift_with_the_hole_eV": {"r²SCAN": -0.32, "LAK": -0.38, "HSE06": -0.39}}], "other_atoms_within_4_Å": {"columns": "the atom (and its neighbours), its distance from the defect in Å, its initial-state shift in r²SCAN, and the change in that from the perfect film, in eV", "rows": ["O 152 (Ga2, was Ga2Zn) 1.61 -0.49 -0.60", "Ga 9 (4 O) 2.34 -0.16 -0.06", "Ga 57 (4 O) 2.42 0.01 -0.22", "Ga 30 (5 O, was 4 O) 2.61 0.00 -0.25", "O 157 (Ga3) 2.70 0.47 -0.19", "O 170 (Ga3) 3.03 -0.57 -0.13", "O 101 (Ga3) 3.18 0.09 -0.28", "Ga 13 (4 O) 3.26 0.06 -0.19", "O 108 (Ga2Zn) 3.34 -0.02 0.12", "O 73 (Ga3) 3.49 -0.21 -0.24", "O 163 (Ga2Zn2) 3.52 0.36 -0.09", "O 80 (Ga2Zn) 3.54 -0.35 -0.12", "O 124 (Ga2Zn) 3.68 0.22 0.08", "Zn 65 (4 O) 3.74 0.48 0.04", "Ga 26 (6 O) 3.78 -0.04 -0.05", "O 161 (Ga2Zn) 3.79 -0.45 -0.50", "O 164 (Ga2Zn) 3.88 -0.14 -0.05", "O 89 (Ga2Zn) 3.98 -0.29 -0.13", "O 172 (Ga3) 4.00 0.23 -0.35"]}, "initial-state_shifts_in_r²SCAN_of_the_cell's_101_O_other_than_a_hydroxyl's": {"mean_change_from_the_perfect_film_of_the_13_within_4_Å_eV": -0.19, "greatest_eV": {"here": 0.77, "at_the_same_sites_in_the_perfect_film": 0.9}, "number_over_+0.8_eV": {"here": 0, "at_the_same_sites_in_the_perfect_film": 2}}, "rough_addition_to_the_shifts_beside_the_defect_if_it_were_alone,_with_no_background_or_free_carriers,_as_a_point_charge_in_the_film's_calculated_static_permittivity_eV": -0.24, "mean_seconds_for_one_hole_on_16_vCPUs,_with_the_last_two_starting_from_r²SCAN's_orbitals": {"the start in PBEsol": 319, "r²SCAN": 401, "LAK": 451, "HSE06": 3557}, "run_times": ["r²SCAN ground state, with core levels and field gradients, in VASP, 2 runs (174 to 175 atoms): 368 to 838 s each on 16 vCPUs (Intel Xeon).", "single points with a core hole in r²SCAN, then LAK, then HSE06, in VASP, 3 runs (175 atoms): 4,303 to 5,012 s each on 16 vCPUs (AMD EPYC).", "LAK ground state, with core levels and field gradients, in VASP (175 atoms): 552 s on 16 vCPUs (AMD EPYC).", "HSE06 ground state, with core levels and field gradients, in VASP (175 atoms): 3,916 s on 16 vCPUs (AMD EPYC)."]}